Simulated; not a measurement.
{"formula": "Rb3CeAc2Te6", "space_group": "C2/m", "property": "Bader charges", "method": {"name": "r²SCAN+rVV10, with Bader's analysis of the density", "program": "our DFT code", "known_error": "In our tests on over 100 crystals, our DFT code's and VASP's mean charges of an element differed by 0.01 e in the median, and by about 0.3 e at most, in perchlorates, where our DFT code's match a calculation with all the electrons."}, "notes": ["A Bader charge is not an oxidation state: in a salt it's usually smaller, and in an alloy it also counts how the atoms share the space.", "Our own script averages the atoms' charges, and gives any maximum of the density on a bond between two like atoms of a non-metal or metalloid to those atoms.", "The values leave out spin–orbit coupling.", "The remaining notes are on the crystal's structure and ground state.", "r²SCAN leaves the 4f electron of trivalent Ce at the Fermi level, which can make an insulator a metal. A partly filled 4f shell has several states in r²SCAN, and a calculation can end in one that is up to 0.1 eV per atom above the lowest.", "r²SCAN+rVV10 can choose the wrong magnetic order, or give one to a crystal that really has none."], "caution": "The crystal's structure or ground state is in some doubt; see the notes after the results.", "structure": {"cell": {"a": 8.296, "b": 14.369, "c": 8.875, "beta": 108.17}, "sites": [["Rb", "2a", 0, 0, 0], ["Rb", "4g", 0, 0.3311, 0], ["Ce", "2d", 0, 0.5, 0.5], ["Ac", "4h", 0, 0.1664, 0.5], ["Te", "4i", 0.2477, 0, 0.7143], ["Te", "8j", 0.2331, 0.338, 0.7136]], "relaxed_in": "r²SCAN+rVV10", "starting_structure": "a calculated one from the Alexandria database"}, "values": {"mean_charges_e": {"Rb": 0.78, "Ce": 1.74, "Ac": 1.92, "Te": -1.32}, "mean_basin_volumes_Å3": {"Rb": 30.4, "Ce": 23.4, "Ac": 27.8, "Te": 55.4}}, "ground_state": {"method": "r²SCAN+rVV10", "program": "our DFT code", "energy_above_hull_meV_per_atom": 3, "magnetic_order": "ferromagnetic", "kind_of_order_is_decided_in_this_method": false}, "notes_on_the_results": {"notes": ["The remaining notes are on the crystal's structure and ground state.", "The magnetic order is undecided, since the lowest states are too close to rank with confidence. The spins lie 8.3 Å or more apart and hardly couple, so they would be paramagnetic at all but the lowest temperatures.", "Beside the open 4f shell of trivalent Ce, the gap in r²SCAN+rVV10 usually opens at the 4f levels, and one of this size was typically a third of HSE06's in our tests."]}, "run_times": {"this_property": ["Our DFT code, r²SCAN+rVV10 single point with Bader charges (12 atoms, 96 k-points, spin-polarised): 71 s on 16 vCPUs (Intel Xeon)."]}}